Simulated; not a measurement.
{"material": "rutile TiO₂ with 2 Y for Ti and 1 Mo for Ti in 8 formula units, in the lowest arrangement found, stress-free", "wanted": "its energy against competing phases", "series": ["rutile TiO₂ with 2 Y for Ti in 8 formula units, made neutral, in the lowest arrangement found, stress-free: what makes it neutral changes", "rutile TiO₂ with 2 M for Ti and 1 Mo for Ti in 8 formula units, in the lowest arrangement found, stress-free: M changes", "rutile TiO₂ with n times 2 Y for Ti and 1 Mo for Ti, in the lowest arrangement found, stress-free: the share changes", "rutile TiO₂ with 2 Y for Ti and 1 M for Ti in 8 formula units, in the lowest arrangement found, stress-free: M changes"], "method": "Plane-wave PAW DFT in VASP 6.6.1 (a patched build, r10), at 0 K and without spin, in a neutral periodic cell, Ti₅Y₂MoO₁₆. It has a cutoff of 600 eV, mostly the GW potentials, a correction for Pulay stress, and 16 k-points, moved a quarter of a step off Γ. The learned potential PET-MAD relaxed all 12 distinct arrangements of the added and missing atoms. It then searched for distortions from 202 shaken starts, and PBEsol relaxed its lowest 3 minima and went on from the lowest. The arrangements had two searches, of which the second and longer favoured symmetric ones, and replaced the first only if PBEsol put it 3 meV per formula unit lower. As the cell repeats, its added Mo and Y atoms form endless rows of sites under 4.7 Å apart. Each functional relaxed the atoms and the lattice itself, and went on downhill wherever a vibration at Γ was unstable, alone or with a strain, whose stiffness was taken from the learned potential. So only distortions with this cell's period were tried. Each other phase has its own search and relaxations, in a cell and on a k-mesh of its own. The α-PbO₂-type cell had no test of its vibrations in DFT. HSE06's energies are for the r²SCAN+rVV10 structures, as PBEsol's on a fine k-mesh plus the hybrid's change from it on a coarse one.", "definitions": "A formula unit is that of the undoped host, TiO₂, with its share of any added or missing atoms. Energies have no zero-point or thermal part, and no surfaces. A cell's framework is the bonds of the cations on Ti's sites, up to 1.3 times each one's mean length. The cell counts as its phase while it keeps most of the ideal framework's bonds, gains few others, and keeps roughly its shape, so it may be tilted, distorted, or rebuilt around a dopant. Coordinations are Hoppe's effective ones.", "known_errors": ["Against measurements, where the first method is judged by marks that were set beforehand.", "The enthalpy from undoped rutile to anatase, brookite and α-PbO₂-type TiO₂, in r²SCAN+rVV10, PBEsol, the LDA and HSE06: 3 changes are off by 169%, 287%, 240% and 305% of their mean size (mark 50%); the sign is right in 0, 0, 0 and 0 of 3 (mark 100%). That misses.", "Every method here puts undoped anatase, brookite and α-PbO₂-type TiO₂ below rutile, though all three are measured to lie above it.", "In four cases, finer k-meshes moved these energies by up to 1.5 meV per formula unit (6% of that difference), and HSE06's by up to 4 meV (1% of that one).", "A doped cell is one arrangement, and not an average over them. So the arrangement, and the cell's shape, can decide the sign of a change, and of a trend with the share.", "The learned potential slightly favours polar forms. Of the first 135 cells that were searched again from another seed, two ended lower, by 1 and 4 meV per formula unit. "], "doubts": ["Some of these results are doubtful; see the notes after them."], "the anatase phase's energy over the rutile one's, in meV per formula unit": {"r²SCAN+rVV10": -67.2, "PBEsol": -91.7, "LDA": -95.3, "HSE06": -104.1, "methods_agree_on_the_sign": "yes"}, "the α-PbO₂-type phase's energy over the rutile one's, in meV per formula unit": {"r²SCAN+rVV10": -203.0, "PBEsol": -175.8, "LDA": -229.8, "HSE06": -136.0, "methods_agree_on_the_sign": "yes"}, "changes": {"from": "rutile TiO₂, stress-free", "the anatase phase's energy over the rutile one's, in meV per formula unit": {"r²SCAN+rVV10": -62.9, "PBEsol": -28.9, "LDA": -60.7, "HSE06": -12.8, "methods_agree_on_the_sign": "yes"}, "the α-PbO₂-type phase's energy over the rutile one's, in meV per formula unit": {"r²SCAN+rVV10": -176.4, "PBEsol": -153.4, "LDA": -201.3, "HSE06": -129.8, "methods_agree_on_the_sign": "yes"}}, "each_phase_in_r²SCAN+rVV10": {"rutile": {"space_group": "Imm2", "a_b_c_A": [4.753, 4.753, 3.175], "volume_per_formula_unit_A3": 35.74, "mean_bond_A_and_coordination": {"Ti": [1.919, 5.1], "Mo": [1.787, 3.9], "Y": [2.23, 5.9]}, "framework's_bonds": {"ideal": 48, "lost": 4, "new": 0}, "largest_shift_from_an_ideal_site_A": 0.44, "HSE06_gap_eV": 3.9}, "anatase": {"space_group": "P1", "a_b_c_A": [3.72, 3.829, 10.612], "volume_per_formula_unit_A3": 37.12, "mean_bond_A_and_coordination": {"Ti": [1.927, 5.5], "Y": [2.297, 6.6], "Mo": [1.841, 4.9]}, "framework's_bonds": {"ideal": 48, "lost": 2, "new": 2}, "largest_shift_from_an_ideal_site_A": 1.26, "HSE06_gap_eV": 3.57}, "α-PbO₂-type": {"space_group": "P1", "a_b_c_A": [4.702, 5.562, 5.071], "volume_per_formula_unit_A3": 33.09, "mean_bond_A_and_coordination": {"Ti": [1.932, 5.3], "Mo": [1.871, 5.0], "Y": [2.325, 7.4]}, "framework's_bonds": {"ideal": 48, "lost": 0, "new": 4}, "largest_shift_from_an_ideal_site_A": 0.63, "HSE06_gap_eV": 3.66}}, "notes_on_the_results": {"doubts": ["The anatase cell is partly rebuilt, since its framework has 2 bonds that the ideal phase lacks.", "The α-PbO₂-type cell is partly rebuilt, since its framework has 4 bonds that the ideal phase lacks."]}, "run_times": ["a search with the learned potential PET-MAD, 3 runs (24 atoms): 102 to 124 s each on 16 vCPUs (AMD EPYC, Intel Xeon).", "a search with the learned potential PET-MAD, 3 runs (24 atoms): 195 to 207 s each on 32 vCPUs (AMD EPYC, Intel Xeon).", "PBEsol relaxation in VASP, 10 runs (24 atoms): 66 to 561 s each on 16 vCPUs (AMD EPYC, Intel Xeon).", "PBEsol forces on displaced atoms in VASP, 10 runs (24 atoms): 899 to 1,863 s each on 16 vCPUs (AMD EPYC, Intel Xeon).", "r²SCAN+rVV10 relaxation in VASP, 3 runs (24 atoms): 434 to 1,250 s each on 16 vCPUs (AMD EPYC).", "PBEsol permittivity and Born charges by perturbation theory in VASP, 3 runs (24 atoms): 735 to 2,392 s each on 16 vCPUs (AMD EPYC, Intel Xeon).", "r²SCAN+rVV10 forces on displaced atoms in VASP, 8 runs (24 atoms): 721 to 1,462 s each on 16 vCPUs (AMD EPYC, Intel Xeon).", "r²SCAN+rVV10 relaxation under constant forces in VASP, 2 runs (24 atoms): 1,436 to 1,564 s each on 16 vCPUs (AMD EPYC).", "r²SCAN+rVV10 levels on a fine mesh in VASP (24 atoms): 661 s on 16 vCPUs (AMD EPYC).", "PBEsol relaxation under constant forces in VASP, 2 runs (24 atoms): 310 to 317 s each on 16 vCPUs (AMD EPYC).", "PBEsol levels on a fine mesh in VASP, 4 runs (24 atoms): 304 to 549 s each on 16 vCPUs (AMD EPYC).", "LDA relaxation in VASP, 3 runs (24 atoms): 132 to 451 s each on 16 vCPUs (AMD EPYC, Intel Xeon).", "LDA forces on displaced atoms in VASP, 6 runs (24 atoms): 139 to 1,360 s each on 16 vCPUs (AMD EPYC, Intel Xeon).", "LDA permittivity and Born charges by perturbation theory in VASP (24 atoms): 1,523 s on 16 vCPUs (AMD EPYC).", "LDA relaxation under constant forces in VASP, 2 runs (24 atoms): 262 to 293 s each on 16 vCPUs (AMD EPYC).", "LDA levels on a fine mesh in VASP (24 atoms): 406 s on 16 vCPUs (AMD EPYC).", "HSE06 single point in VASP, 3 runs (24 atoms): 594 to 748 s each on 32 vCPUs (AMD EPYC, Intel Xeon).", "dielectric-dependent hybrid single point in VASP (24 atoms): 614 s on 32 vCPUs (Intel Xeon)."]}